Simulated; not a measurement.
{"formula": "Rb4AgZn3F12", "space_group": "Im-3m", "property": "Bader charges", "method": {"name": "r²SCAN, with Bader's analysis of the density", "program": "our DFT code", "known_error": "In our tests on over 100 crystals, our DFT code's and VASP's mean charges of an element differed by 0.01 e in the median, and by about 0.3 e at most, in perchlorates, where our DFT code's match a calculation with all the electrons."}, "notes": ["A Bader charge is not an oxidation state: in a salt it's usually smaller, and in an alloy it also counts how the atoms share the space.", "Our own script averages the atoms' charges, and gives any maximum of the density on a bond between two like atoms of a non-metal or metalloid to those atoms.", "Electrons between the atoms, as in an electride, count as an atom's unless the density has a maximum there.", "The remaining notes are on the crystal's structure and ground state.", "Without a U, r²SCAN can turn an insulating oxide or halide with moments into a metal.", "r²SCAN can give a metal moments that are too large, or that the real one lacks, and can choose the wrong order."], "caution": "The crystal's structure or ground state is in some doubt; see the notes after the results.", "values": {"mean_charges_e": {"Rb": 0.9, "Ag": 1.18, "Zn": 1.53, "F": -0.78}, "mean_basin_volumes_Å3": {"Rb": 22.4, "Ag": 14.5, "Zn": 8.5, "F": 13.5}}, "structure": {"cell": {"a": 8.35}, "sites": [["Rb", "8c", 0.25, 0.25, 0.25], ["Ag", "2a", 0, 0, 0], ["Zn", "6b", 0, 0.5, 0.5], ["F", "12d", 0.25, 0, 0.5], ["F", "12e", 0.2659, 0, 0]], "relaxed_in": "r²SCAN", "starting_structure": "a calculated one from the Alexandria database"}, "ground_state": {"method": "r²SCAN", "program": "our DFT code", "energy_above_hull_meV_per_atom": 19, "magnetic_order": "ferromagnetic", "kind_of_order_is_decided_in_this_method": false}, "notes_on_the_results": {"notes": ["The remaining notes are on the crystal's structure and ground state.", "The magnetic order is undecided, since the lowest states are too close to rank with confidence.", "The Ag ions lie on a symmetry axis and, by a rough count from the net moment, may have their d level partly filled. Uniform strains that split it led to no clearly lower state, but no run started from a Jahn–Teller distortion that alternates from ion to ion. So r²SCAN could have missed a gap that needs such a distortion, or an order of the orbitals or charges.", "The ground state's Fermi level lies about 0.3 eV below a gap of about 3.6 eV, with 1 hole between them for every 20 atoms. A functional without exact exchange, or a high symmetry, can spread out a carrier that the real crystal traps."]}, "run_times": {"this_property": ["Our DFT code, r²SCAN single point with Bader charges (20 atoms, 8×8×8 k-mesh, spin-polarised): 31 s on 16 vCPUs (Intel Xeon)."]}}